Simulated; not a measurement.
{"formula": "Ba6IrO", "space_group": "P-31m", "property": "magnetic moments under pressure", "method": {"name": "r²SCAN+rVV10, from cells of slightly less and more volume with the shape and atoms relaxed, at 0 K", "program": "dft", "known_error": "In our tests of r²SCAN on three strongly magnetic metals, the net moment's fall with pressure was within 12% of the measured one in two of them, but three times too small in YFe₂, and in 29 crystals whose d ln m/d ln V was 1 or more, another meta-GGA found no magnetic order in half, and typically differed by a factor of two in the rest."}, "notes": ["Its molecules, chains or layers are only weakly bound to one another, so the modulus, and any slope per GPa, is rough.", "The values leave out spin–orbit coupling.", "The remaining notes are on the crystal's structure and ground state.", "r²SCAN+rVV10 can give a metal moments that are too large, or that the real one lacks, and can choose the wrong order."], "caution": "The crystal's structure or ground state is in some doubt; see the notes after the results.", "values": {"log_moment_slope_with_log_volume": 0.81, "hydrostatic_bulk_modulus_GPa": 12.0}, "structure": {"cell": {"a": 7.71, "c": 7.328}, "sites": [["Ba", "6k", 0.2884, 0, 0.2675], ["Ir", "1a", 0, 0, 0], ["O", "1b", 0, 0, 0.5]], "relaxed_in": "r²SCAN+rVV10", "starting_structure": "a calculated one from the Alexandria database"}, "ground_state": {"method": "r²SCAN+rVV10", "program": "dft", "energy_above_hull_meV_per_atom": 102, "magnetic_order": "ferromagnetic", "kind_of_order_is_decided_in_this_method": false}, "notes_on_the_results": {"notes": ["With 2% less and more volume (steps of 0.02 in ln V), and the shape and atoms relaxed, in the same magnetic order, the pressure changes by +0.25 and −0.23 GPa, which is a bulk modulus of 12.0 GPa. Each 1% of volume changes a by 0.41% and c by 0.18%.", "The integral of the spin density's size, which is 0.27 μB per atom, changes by −1.56% when squeezed and by +1.69% when stretched, so d ln m/d ln V is 0.81. The net moment changes by −0.112 and +0.118 μB per formula unit.", "The remaining notes are on the crystal's structure and ground state.", "The magnetic order is undecided, since no order with opposed spins was tried."]}, "run_times": {"this_property": ["r²SCAN+rVV10 relaxation in a fixed cell, 5 runs (8 atoms, 7×7×7 k-mesh, spin-polarised): from 17 s (1 step) to 31 s (3 steps) on 16 vCPUs (AMD EPYC), summing to 2.0 min."]}}